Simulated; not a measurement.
{"material": "amorphous SiO₂/largely crystalline HfO₂ with an oxide layer of 75% Al and 25% Ga", "family": "dipole layers between amorphous silica and largely crystalline hafnia", "design": {"dopant": "Ga", "codopant": "Al", "share": 75}, "added_cations_1e14_per_cm2": {"Al": 5.44, "Ga": 1.81}, "method": "Learned potentials made this structure. NEP89 quenched the two films, and PET-MAD relaxed them, and then, with every mass set to 25 u, melted the middle of the stack at 5000 K, held it at 3200 K for 4.5 ps, cooled it to 1400 K in 9 ps and then to 100 K, and relaxed it. r²SCAN at 500 eV (PAW, Γ point, dipole correction) then relaxed it for up to 12 steps, towards 0.12 eV/Å. Atoms tagged 0 stayed where the potentials put them, and those tagged 2 moved as one body. The undoped stacks' and crystalline oxides' values were calculated beforehand in the DFT code, with the same PAW files. A threshold shift is the vacuum step of a blank, which is the same stack with a layer of HfO₂, less this stack's.", "check_against_measurements": "This method missed its check: for six elements, differences between mean shifts were 0.32 V off, where 0.25 was allowed and predicting no change gives 0.44. That supports a large change's direction, and not its size. The other quantities are unchecked. Measured with Al alone, in other stacks: +40 mV for each 10¹⁴/cm² (Suarez-Segovia et al., IEEE Electron Device Letters), and +0.12 V for 0.56 nm of its oxide (Zheng et al., IEEE Transactions on Electron Devices, 2022). No measured shift was compared for Ga.", "limits": "There is no silicon channel, gate metal or fixed charge, and the layer was put at the interface by hand. The potentials have no explicit long-range electrostatics. PET-MAD's energies favour large dipoles more than r²SCAN's do, so it probably exaggerates differences between layers. The slab's free faces can set its gap. The melt's height is fixed by an assumed volume for each oxide, which the added thickness mostly repeats.", "note": "This is one small glass. Its step scatters from glass to glass by 0.6 to 1.2 V, depending on the layer, so only the mean of many is a prediction. A state's shares are as the DFT code divides it among the atoms, and another division would give other shares.", "zero_of_the_shifts": "The blank only adds HfO₂ to HfO₂, which should shift nothing, yet its vacuum step lies 0.26 ± 0.05 V from that of the stack with no layer, for an unknown cause. So the zero of these shifts is unsure by about that much, and those from the blank were mostly more negative than the measured ones.", "threshold_shift_of_all_cells_V": {"mean": 0.193, "standard_error": 0.076, "cells": 128, "mean_from_the_stack_with_no_layer": 0.458}, "r2SCAN": {"vacuum_step_hafnia_less_silica_eV": -1.94, "slab_gap_eV": 3.996, "highest_filled_state_shares": {"O": 0.95, "Si": 0.0, "Hf": 0.05, "Al": 0.0, "Ga": 0.0}, "lowest_empty_state_shares": {"O": 0.5, "Si": 0.0, "Hf": 0.35, "Al": 0.03, "Ga": 0.12}, "threshold_shift_V": 0.645, "largest_force_left_eV_per_angstrom": 0.07, "dopants": {"Al": {"effective_coordination_number": 4.03, "oxygen_bond_angstrom": 1.777, "share_of_its_oxygens_on_Si": 0.25, "share_of_its_oxygens_on_Hf": 0.7}, "Ga": {"effective_coordination_number": 3.94, "oxygen_bond_angstrom": 1.851, "share_of_its_oxygens_on_Si": 0.0, "share_of_its_oxygens_on_Hf": 1.0}}, "Si_O_Si_bridges": 45, "oxygens_on_one_Si": 6, "O_O_bonds": 0}, "structure_from_the_learned_potentials": {"cell_angstrom": [10.5, 10.5, 29.0], "elements": "O O Si O O O O Si O O O Si O O O Si O Si Si O O O O O O O Si O Si Si O O O Si O O Si O Si O Si O O O O Si O O Si O Si O O O O Si O O Si O O Si Si O O Si Si O Si Si O O O O Hf O O O O O O O O O Hf Hf O Hf Hf O O Hf O Hf O O O Hf O Hf Hf O O O O O O Hf Hf O O O Hf Hf O O Hf O Hf O O Hf O O O Hf O O O O Hf Hf O Hf O O O Hf O O O O Hf Hf O Al O O O O O Al O Al O Al O O Ga Al O Ga Al O", "tags": "10001001100001100100101100100110101011111001100111110011100001001111001122121112221222121112211211212121222122111212121122221221111222112111212111111111111111111111", "positions_angstrom": [[6.46, 9.064, 10.122], [10.329, 9.98, 5.689], [3.38, 1.358, 6.392], [6.757, 5.049, 8.586], [0.985, 9.378, 9.99], [6.169, 8.656, 5.889], [4.841, 9.188, 8.071], [3.799, 8.635, 11.962], [5.051, 5.142, 13.362], [3.032, 5.545, 5.464], [8.821, 7.913, 5.765], [7.364, 7.682, 6.432], [7.902, 3.769, 6.617], [8.419, 7.273, 10.465], [3.127, 2.108, 10.697], [0.332, 0.782, 6.507], [10.494, 8.426, 7.797], [4.14, 2.071, 9.424], [10.331, 9.633, 8.886], [9.469, 2.91, 8.613], [9.891, 4.136, 11.331], [4.723, 3.605, 9.213], [5.35, 5.474, 10.818], [5.211, 0.858, 9.724], [10.488, 4.592, 6.909], [1.016, 7.548, 5.498], [10.34, 3.428, 9.908], [3.54, 8.05, 6.126], [9.413, 3.357, 7.052], [4.248, 5.505, 12.021], [0.109, 4.317, 14.123], [0.295, 0.471, 8.111], [0.362, 1.957, 10.323], [10.304, 8.426, 6.167], [2.341, 9.195, 12.404], [1.853, 0.997, 6.072], [0.956, 9.223, 11.591], [6.366, 1.986, 12.924], [2.718, 2.838, 12.112], [8.139, 3.834, 13.23], [10.492, 1.536, 11.836], [9.912, 2.078, 6.185], [6.963, 6.157, 6.129], [7.025, 3.393, 10.759], [0.894, 4.543, 9.373], [3.625, 4.202, 6.23], [1.872, 6.428, 7.629], [3.982, 6.613, 17.94], [7.777, 8.417, 9.497], [3.91, 9.102, 10.425], [6.022, 4.355, 9.872], [0.13, 10.479, 12.148], [3.558, 1.579, 7.999], [3.666, 2.724, 5.54], [8.878, 1.751, 12.023], [5.102, 9.738, 9.564], [3.719, 7.028, 12.085], [4.324, 0.111, 5.925], [2.386, 6.914, 6.146], [5.187, 4.408, 6.598], [7.48, 7.823, 8.032], [9.116, 7.408, 11.923], [4.714, 9.126, 6.47], [2.556, 3.998, 7.454], [0.169, 7.85, 11.878], [9.56, 4.555, 12.912], [7.565, 2.727, 12.184], [3.584, 2.378, 13.369], [6.7, 4.818, 6.975], [1.29, 4.928, 7.865], [9.15, 6.102, 12.837], [8.836, 9.657, 9.45], [6.34, 5.756, 23.472], [1.09, 8.51, 21.711], [3.694, 2.377, 17.041], [1.081, 5.782, 21.52], [4.888, 3.885, 17.904], [0.232, 2.344, 18.837], [10.313, 2.101, 16.013], [4.594, 8.512, 21.699], [4.592, 0.537, 21.514], [6.34, 0.506, 23.467], [7.123, 9.14, 17.373], [2.837, 5.757, 23.466], [9.842, 9.63, 22.009], [8.088, 1.793, 23.104], [5.328, 1.195, 17.818], [8.089, 7.042, 23.101], [1.085, 0.558, 19.403], [2.673, 9.814, 19.897], [7.778, 4.46, 17.826], [4.59, 1.794, 23.098], [4.588, 3.26, 21.709], [4.444, 0.136, 19.36], [1.227, 6.26, 17.957], [9.84, 8.194, 23.536], [6.324, 6.837, 18.923], [8.11, 9.577, 19.142], [6.338, 8.197, 23.523], [4.662, 5.319, 19.353], [4.589, 7.047, 23.093], [7.369, 2.567, 16.322], [6.337, 2.947, 23.533], [6.292, 9.814, 19.895], [1.086, 3.258, 21.708], [9.837, 5.753, 23.472], [8.096, 8.507, 21.711], [0.12, 7.954, 17.54], [9.835, 4.376, 22.001], [9.836, 2.945, 23.529], [5.95, 5.832, 16.135], [9.795, 4.701, 19.768], [8.022, 5.75, 19.389], [2.836, 4.378, 22.001], [9.95, 9.905, 19.919], [2.843, 8.196, 23.522], [8.922, 8.946, 14.615], [9.843, 0.504, 23.48], [9.057, 2.792, 17.55], [2.005, 8.175, 16.515], [2.837, 2.946, 23.528], [2.843, 9.629, 21.998], [8.095, 0.531, 21.523], [4.591, 5.782, 21.516], [9.01, 7.614, 18.824], [1.088, 1.793, 23.1], [2.844, 0.505, 23.465], [2.96, 1.564, 18.761], [4.384, 9.213, 17.934], [6.42, 4.552, 19.98], [6.798, 0.641, 16.602], [6.34, 4.378, 22.003], [8.086, 3.253, 21.709], [1.086, 7.044, 23.1], [2.619, 0.636, 16.133], [9.51, 7.666, 16.01], [8.087, 5.781, 21.52], [1.005, 4.348, 18.775], [2.822, 4.512, 19.752], [8.302, 0.841, 18.068], [1.085, 0.535, 21.52], [7.227, 9.949, 14.909], [6.346, 9.629, 21.998], [5.655, 7.655, 17.222], [4.775, 8.652, 15.502], [5.131, 2.304, 14.068], [10.25, 4.367, 17.07], [5.194, 0.86, 15.145], [4.958, 9.336, 12.814], [3.0, 4.443, 11.845], [10.41, 10.096, 14.783], [6.336, 4.096, 16.772], [0.51, 10.028, 17.655], [2.61, 6.54, 16.84], [8.336, 8.483, 12.826], [0.618, 3.703, 15.668], [1.196, 2.37, 12.598], [2.088, 3.506, 16.757], [3.318, 9.44, 16.406], [5.524, 9.777, 14.335], [3.069, 5.729, 15.431], [0.754, 0.518, 16.042], [4.642, 5.222, 15.011], [5.024, 3.469, 15.469]]}, "structure_after_r2SCAN": {"cell_angstrom": [10.5, 10.5, 29.0], "elements": "O O Si O O O O Si O O O Si O O O Si O Si Si O O O O O O O Si O Si Si O O O Si O O Si O Si O Si O O O O Si O O Si O Si O O O O Si O O Si O O Si Si O O Si Si O Si Si O O O O Hf O O O O O O O O O Hf Hf O Hf Hf O O Hf O Hf O O O Hf O Hf Hf O O O O O O Hf Hf O O O Hf Hf O O Hf O Hf O O Hf O O O Hf O O O O Hf Hf O Hf O O O Hf O O O O Hf Hf O Al O O O O O Al O Al O Al O O Ga Al O Ga Al O", "tags": "10001001100001100100101100100110101011111001100111110011100001001111001122121112221222121112211211212121222122111212121122221221111222112111212111111111111111111111", "positions_angstrom": [[6.436, 9.08, 10.116], [10.329, 9.98, 5.689], [3.38, 1.358, 6.392], [6.757, 5.049, 8.586], [0.968, 9.431, 10.013], [6.169, 8.656, 5.889], [4.841, 9.188, 8.071], [3.689, 8.617, 11.914], [4.764, 5.232, 13.429], [3.032, 5.545, 5.464], [8.821, 7.913, 5.765], [7.364, 7.682, 6.432], [7.902, 3.769, 6.617], [8.356, 7.26, 10.465], [3.022, 2.118, 10.629], [0.332, 0.782, 6.507], [10.494, 8.426, 7.797], [4.112, 2.082, 9.42], [10.331, 9.633, 8.886], [9.469, 2.91, 8.613], [9.79, 4.222, 11.323], [4.723, 3.605, 9.213], [5.314, 5.44, 10.875], [5.186, 0.878, 9.747], [10.488, 4.592, 6.909], [1.016, 7.548, 5.498], [10.28, 3.468, 9.923], [3.54, 8.05, 6.126], [9.413, 3.357, 7.052], [4.114, 5.512, 11.984], [-0.115, 4.325, 14.155], [0.295, 0.471, 8.111], [0.208, 1.978, 10.377], [10.304, 8.426, 6.167], [2.269, 9.231, 12.404], [1.853, 0.997, 6.072], [0.876, 9.284, 11.609], [6.256, 2.11, 13.063], [2.604, 2.85, 12.039], [7.953, 4.012, 13.183], [10.373, 1.584, 11.899], [9.912, 2.078, 6.185], [6.963, 6.157, 6.129], [6.96, 3.367, 10.769], [0.874, 4.54, 9.376], [3.625, 4.202, 6.23], [1.872, 6.428, 7.629], [3.438, 6.691, 17.981], [7.752, 8.424, 9.493], [3.868, 9.156, 10.413], [6.001, 4.364, 9.877], [0.041, 10.524, 12.19], [3.558, 1.579, 7.999], [3.666, 2.724, 5.54], [8.782, 1.836, 12.182], [5.08, 9.758, 9.56], [3.533, 7.014, 11.928], [4.324, 0.111, 5.925], [2.386, 6.914, 6.146], [5.187, 4.408, 6.598], [7.48, 7.823, 8.032], [9.034, 7.477, 11.919], [4.714, 9.126, 6.47], [2.556, 3.998, 7.454], [0.081, 7.915, 11.867], [9.416, 4.645, 12.896], [7.442, 2.795, 12.247], [3.479, 2.367, 13.266], [6.7, 4.818, 6.975], [1.29, 4.928, 7.865], [9.093, 6.214, 12.892], [8.836, 9.642, 9.459], [5.77, 5.906, 23.549], [0.52, 8.66, 21.788], [3.189, 2.5, 17.141], [0.512, 5.933, 21.597], [4.387, 3.972, 17.994], [-0.292, 2.472, 18.927], [9.844, 2.197, 16.112], [4.024, 8.662, 21.777], [4.023, 0.687, 21.592], [5.771, 0.656, 23.544], [6.549, 9.228, 17.497], [2.268, 5.908, 23.543], [9.273, 9.78, 22.086], [7.518, 1.943, 23.181], [4.787, 1.236, 17.812], [7.519, 7.192, 23.179], [0.545, 0.683, 19.484], [2.122, 9.937, 19.98], [7.247, 4.517, 17.941], [4.02, 1.945, 23.175], [4.019, 3.411, 21.786], [3.896, 0.216, 19.398], [0.713, 6.368, 17.97], [9.27, 8.345, 23.613], [5.778, 6.939, 18.996], [7.56, 9.664, 19.233], [5.768, 8.348, 23.6], [4.112, 5.43, 19.418], [4.02, 7.197, 23.17], [6.87, 2.631, 16.396], [5.768, 3.097, 23.61], [5.736, 9.943, 19.979], [0.516, 3.408, 21.786], [9.267, 5.903, 23.549], [7.526, 8.657, 21.788], [-0.363, 8.082, 17.63], [9.265, 4.527, 22.079], [9.267, 3.095, 23.606], [5.46, 5.89, 16.222], [9.25, 4.821, 19.843], [7.481, 5.858, 19.463], [2.267, 4.528, 22.079], [9.41, 10.02, 19.986], [2.273, 8.347, 23.6], [8.595, 9.026, 14.583], [9.273, 0.655, 23.558], [8.538, 2.873, 17.631], [1.515, 8.284, 16.522], [2.268, 3.096, 23.606], [2.273, 9.78, 22.075], [7.526, 0.681, 21.601], [4.021, 5.932, 21.593], [8.485, 7.716, 18.884], [0.518, 1.944, 23.178], [2.274, 0.656, 23.542], [2.438, 1.676, 18.836], [3.812, 9.279, 17.996], [5.862, 4.684, 20.068], [6.317, 0.675, 16.657], [5.77, 4.529, 22.08], [7.516, 3.404, 21.786], [0.517, 7.194, 23.177], [2.185, 0.768, 16.17], [9.085, 7.817, 16.078], [7.517, 5.932, 21.597], [0.463, 4.48, 18.835], [2.265, 4.64, 19.829], [7.8, 0.905, 18.137], [0.516, 0.685, 21.597], [6.88, 9.912, 15.006], [5.777, 9.78, 22.075], [5.117, 7.724, 17.286], [4.327, 8.753, 15.555], [4.923, 2.364, 14.119], [9.699, 4.47, 17.118], [4.877, 0.875, 15.108], [4.865, 9.187, 12.839], [2.885, 4.448, 11.768], [10.022, 10.234, 14.815], [5.837, 4.16, 16.857], [0.057, 10.156, 17.726], [2.096, 6.637, 16.837], [8.207, 8.583, 12.746], [0.143, 3.794, 15.77], [1.095, 2.435, 12.594], [1.573, 3.641, 16.897], [2.842, 9.545, 16.409], [5.198, 9.774, 14.37], [2.641, 5.812, 15.464], [0.31, 0.635, 16.116], [4.202, 5.28, 15.036], [4.571, 3.517, 15.528]]}, "run_times": ["melt and quench of 2 cells with the learned potential PET-MAD, 64 runs (164 atoms): 2,020 to 6,448 s each on 4 vCPUs (AMD EPYC, Intel Xeon).", "r²SCAN relaxation, 128 runs (164 atoms): 102 to 666 s each on 16 vCPUs (AMD EPYC, Intel Xeon).", "HSE06 single point, 4 runs (164 atoms): 408 to 1,128 s each on 16 vCPUs (AMD EPYC, Intel Xeon)."]}